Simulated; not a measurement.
{"formula": "Hf2ON2", "space_group": "P1", "property": "band gap", "method": {"name": "HSE06, without phonons or spin–orbit coupling, but for the values that name the coupling", "program": "dft", "known_error": "In our tests on 150 semiconductors to which it gave 1 to 4 eV, HSE06 missed the measured gap by 0.3 eV on average, and was up to about 1 eV too narrow in ionic ones."}, "notes": ["HSE06's band edges were sought on its k-mesh, at points where the ground state's bands lie at or near their edges, and where its own levels pointed to a narrower gap. So a place that symmetry doesn't fix is usually taken from those bands, and is only rough.", "The change that spin–orbit coupling makes to the gap is from HSE06 made self-consistent with it.", "Coordinates of k are in the reciprocal axes of the conventional cell."], "structure": {"cell": {"a": 8.687, "b": 8.694, "c": 8.712, "alpha": 109.42, "beta": 109.42, "gamma": 109.42}, "sites": [["Hf", "1a", 0, 0, 0], ["Hf", "1a", 0.004, 0.5007, 0.4923], ["Hf", "1a", 0.0421, 0.7842, 0.3203], ["Hf", "1a", 0.2206, 0.749, 0.043], ["Hf", "1a", 0.2471, 0.0381, 0.7791], ["Hf", "1a", 0.2557, 0.5307, 0.2738], ["Hf", "1a", 0.2832, 0.314, 0.5338], ["Hf", "1a", 0.4686, 0.2917, 0.249], ["Hf", "1a", 0.5013, 0.0687, 0.569], ["Hf", "1a", 0.509, 0.5634, 0.0704], ["Hf", "1a", 0.5479, 0.7825, 0.819], ["Hf", "1a", 0.7268, 0.2555, 0.0317], ["Hf", "1a", 0.7566, 0.5425, 0.7957], ["Hf", "1a", 0.7684, 0.0332, 0.2854], ["Hf", "1a", 0.7946, 0.8158, 0.5346], ["Hf", "1a", 0.9748, 0.2852, 0.7534], ["O", "1a", 0.2705, 0.9966, 0.0204], ["O", "1a", 0.2893, 0.5876, 0.5603], ["O", "1a", 0.4773, 0.9791, 0.7639], ["O", "1a", 0.483, 0.8156, 0.0492], ["O", "1a", 0.5353, 0.2933, 0.5094], ["O", "1a", 0.7085, 0.023, 0.507], ["O", "1a", 0.72, 0.2742, 0.3057], ["O", "1a", 0.9921, 0.5466, 0.7486], ["N", "1a", 0.0197, 0.7613, 0.5635], ["N", "1a", 0.0268, 0.2648, 0.5222], ["N", "1a", 0.0289, 0.0813, 0.7962], ["N", "1a", 0.2137, 0.2598, 0.254], ["N", "1a", 0.2224, 0.4932, 0.0099], ["N", "1a", 0.2514, 0.0724, 0.5505], ["N", "1a", 0.3091, 0.8095, 0.3202], ["N", "1a", 0.4968, 0.3026, 0.0136], ["N", "1a", 0.5139, 0.5239, 0.8157], ["N", "1a", 0.5292, 0.5662, 0.3316], ["N", "1a", 0.7394, 0.7586, 0.7362], ["N", "1a", 0.764, 0.3015, 0.8239], ["N", "1a", 0.7902, 0.7992, 0.2721], ["N", "1a", 0.7951, 0.0449, 0.0561], ["N", "1a", 0.9824, 0.4974, 0.2418], ["N", "1a", 0.9846, 0.771, 0.0541]], "relaxed_in": "r²SCAN", "starting_structure": "a calculated one from the Materials Project"}, "values": {"band_gap_eV": 3.17, "gap_type": "indirect", "valence_top_at": "near k = (0.37, −0.37, 0.31)", "conduction_bottom_at": "Γ", "least_direct_gap_eV": 3.31, "least_direct_gap_at": "Γ", "band_gap_with_spin_orbit_eV": 3.15, "least_direct_gap_with_spin_orbit_eV": 3.31}, "ground_state": {"method": "r²SCAN", "program": "dft", "energy_above_hull_meV_per_atom": 0, "band_gap_eV": 2.43, "band_gap_with_spin_orbit_eV": 2.41, "magnetic_order": "none"}, "run_times": {"this_property": ["HSE06 single point with band energies (40 atoms, 3×3×3 k-mesh, bands at 8 k-points): 2.3 min on 32 vCPUs (AMD EPYC).", "HSE06 single point with band energies (40 atoms, 8 k-points, bands at 1 k-point): 52 s on 16 vCPUs (AMD EPYC).", "HSE06+SOC single point with band energies (40 atoms, 8 k-points, bands at 1 k-point): 5.9 min on 32 vCPUs (AMD EPYC).", "Together these used 4.6 vCPU-hours."]}}